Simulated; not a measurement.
{"formula": "Ba2B5O9(OH)", "space_group": "P2_1/c", "property": "band gap", "method": {"name": "HSE06, without phonons or spin–orbit coupling, but for the values that name the coupling", "program": "dft"}, "notes": ["HSE06's band edges were sought on its k-mesh, at points where the ground state's bands lie at or near their edges, and where its own levels pointed to a narrower gap. So a place that symmetry doesn't fix is usually taken from those bands, and is only rough.", "Coordinates of k are in the reciprocal axes of the conventional cell."], "structure": {"cell": {"a": 6.644, "b": 8.65, "c": 14.728, "beta": 93.51}, "sites": [["Ba", "4e", -0.0003, 0.1537, 0.3934], ["Ba", "4e", 0.4542, 0.5106, 0.7205], ["H", "4e", 0.0915, 0.0207, 0.0597], ["B", "4e", 0.0389, 0.172, 0.6909], ["B", "4e", 0.0623, 0.5458, 0.3244], ["B", "4e", 0.2916, 0.7353, 0.8895], ["B", "4e", 0.332, 0.1862, 0.5771], ["B", "4e", 0.4463, 0.6926, 0.0504], ["O", "4e", 0.0622, 0.1685, 0.2197], ["O", "4e", 0.0723, 0.541, 0.6129], ["O", "4e", 0.1324, 0.0659, 0.7573], ["O", "4e", 0.1426, 0.1516, 0.5994], ["O", "4e", 0.1712, 0.6302, 0.8317], ["O", "4e", 0.2384, 0.6051, 0.376], ["O", "4e", 0.2858, 0.6905, 0.9865], ["O", "4e", 0.3598, 0.194, 0.4844], ["O", "4e", 0.4253, 0.6903, 0.1396], ["O", "4e", 0.4898, 0.2153, 0.638]], "relaxed_in": "r²SCAN", "starting_structure": "a measured one from the Crystallography Open Database"}, "values": {"band_gap_eV": 6.59, "gap_type": "indirect, but nearly direct", "valence_top_at": "near k = (0.33, 0.11, 0)", "conduction_bottom_at": "Γ", "least_direct_gap_eV": 6.6, "least_direct_gap_at": "Γ", "band_gap_with_spin_orbit_eV": 6.59}, "ground_state": {"method": "r²SCAN", "program": "dft", "energy_above_hull_meV_per_atom": 0, "band_gap_eV": 5.43, "magnetic_order": "none"}, "notes_on_the_results": {"notes": ["Spin–orbit coupling doesn't change the gap in r²SCAN on this structure, and so is taken not to change HSE06's."], "on_the_method": {"known_error": "In our tests on 19 crystals other than halides to which it gave over 6 eV, HSE06 missed the measured gap, mostly an edge of absorption, by 0.65 eV on average, and was usually too narrow."}}, "run_times": {"this_property": ["HSE06 single point with band energies (72 atoms, 8 k-points, bands at 5 k-points): 48 s on 32 vCPUs (AMD EPYC).", "r²SCAN+SOC single point with band energies (72 atoms, 12 k-points, with a search for the band edges over many further k-points): 48 s on 16 vCPUs (AMD EPYC).", "Together these used 38 vCPU-minutes.", "Of these, the runs added for a study of the band edges with spin–orbit coupling (methods run: r²SCAN+SOC) used 13 vCPU-minutes.", "A calculation may also rest on runs that weren't added for it."]}}